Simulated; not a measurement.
{"formula": "AuNpO5", "space_group": "C2/m", "property": "band gap", "method": {"name": "HSE06, without phonons or spin–orbit coupling, but for the values that name the coupling", "program": "dft", "known_error": "In our three tests on gaps that end in an empty f level, HSE06 without spin–orbit coupling lay 0 to 1.1 eV above the measured optical gap."}, "notes": ["The change that spin–orbit coupling makes to the gap is from HSE06 made self-consistent with it.", "Coordinates of k are in the reciprocal axes of the conventional cell."], "values": {"band_gap_eV": 1.65, "gap_type": "indirect", "valence_top_at": "zone-boundary point k = (1, 0, −0.5)", "conduction_bottom_at": "zone-boundary point k = (0.5, 0.5, −0.5)", "least_direct_gap_eV": 2.22, "least_direct_gap_at": "zone-boundary point k = (1, 0, −0.5)", "band_gap_with_spin_orbit_eV": 1.64, "least_direct_gap_with_spin_orbit_eV": 1.81}, "structure": {"cell": {"a": 7.314, "b": 7.823, "c": 4.136, "beta": 111.16}, "sites": [["Au", "2a", 0, 0, 0], ["Np", "2b", 0, 0.5, 0], ["O", "2d", 0, 0.5, 0.5], ["O", "4g", 0, 0.2497, 0], ["O", "4i", 0.2089, 0, 0.8051]], "relaxed_in": "r²SCAN", "starting_structure": "a calculated one from the Alexandria database"}, "ground_state": {"method": "r²SCAN", "program": "dft", "energy_above_hull_meV_per_atom": 151, "band_gap_eV": 0.71, "band_gap_with_spin_orbit_eV": 0.52, "magnetic_order": "none"}, "notes_on_the_results": {"notes": ["The coupling changes the ground state's gap by at most a third, and on average narrows its direct gaps by under a third of the least one, so the bands are taken not to be inverted by it."]}, "run_times": {"this_property": ["HSE06 single point with band energies (7 atoms, 144 k-points, bands at 7 k-points): 76 s on 16 vCPUs (Intel Xeon).", "HSE06+SOC single point with band energies (7 atoms, 144 k-points, bands at 2 k-points): 8.0 min on 16 vCPUs (Intel Xeon).", "Together these used 2.5 vCPU-hours."]}}